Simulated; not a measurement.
{"material": "amorphous Zn₆₅Ge₂₃Ga₁₂ oxide", "family": "amorphous oxide semiconductors", "design": {"base": "Zn", "second": "Ge", "second_percent": 23, "third": "Ga", "third_percent": 12, "fourth": null, "fourth_percent": 0}, "nominal_atomic_percent": {"Ga": 5.24, "Ge": 10.04, "O": 56.33, "Zn": 28.38}, "method": "One cell of this glass, which learned potentials quenched from the melt and DFT then relaxed. One cell's values scatter about the glass's. Springs kept the hot anions from pairing. So fast a quench leaves more disorder than a real glass has, and the composition may really crystallise or unmix. VASP then calculated the cells in r²SCAN+rVV10 at one k-point, without spin. A cell counts as relaxed if no force is over 0.15 eV/Å. A learned potential proposes how the ions follow a strain or a field, and directions in which it slides are pinned. That can leave one cell's modulus a fifth too high. The moduli are Voigt's averages, an upper bound. Neighbours are counted within 1.32 times the cation's usual distance to its three nearest anions, and their means are over the cations. The mean bond length averages each kind of bond's median. The formation energy is from the elements' crystals and molecules, whose runs had their own cutoff and k-meshes, with no correction. The electrons' responses are plain r²SCAN's. ε∞ is from our DFT code, by perturbation theory on a 3×3×3 mesh, with the cells as VASP had relaxed them. The ions' part of κ is VASP's, with Born charges from a finite field at one k-point. The spectrum is VASP's, of independent electrons on a 3×3×3 mesh, with the empty bands raised by HSE06's shift. Tauc's line is fitted where α is 30,000 to 200,000 per cm, and no gap is given where it ends well below the cells' lowest transitions. The index is at 633 nm, from our DFT code's ε∞, with that spectrum's dispersion.", "check_against_measurements": {"summary": "Against measurements on dense films and bulk glasses of oxides and oxynitrides, this method's mean error, and its root-mean-square error in a change, were: density 1% low and 5% (45 cases); Young's modulus 18% low and 21% (29 cases); index 1% high and 3% (34 cases); dielectric constant κ 3% low and 37% (76 cases); Tauc gap 13% low and 23% (31 cases, and 1 with no value). Over amorphous materials of all sorts, they were 1% high and 2% for 50 bond lengths, and 1% high and 13% for 53 coordination numbers. No formation energy or thermal conductivity was compared. Those cases had ε∞ from VASP's finite field at one k-point, so the index and κ with our DFT code's ε∞ haven't been compared with measurements.", "properties": {"density": {"bar": "met", "least_change_taken_as_resolved": "12%"}, "Young's modulus": {"bar": "missed, with an error in a change of 21% (23% among films), against a bar of 11% and 64% for predicting no change", "least_change_taken_as_resolved": "26%"}, "refractive index": {"bar": "missed, with an error in a change of 4.1% among films, against a bar of 3.5% and 19% for predicting no change", "least_change_taken_as_resolved": "7%"}, "dielectric constant κ": {"bar": "missed, with an error in a change of 37% (45% among films), against a bar of 15% and 90% for predicting no change", "least_change_taken_as_resolved": "57%"}, "mean bond length": {"bar": "missed, with an error in a change of 2.7% among films, against a bar of 2% and 22% for predicting no change", "least_change_taken_as_resolved": "4%"}, "mean coordination number": {"bar": "missed, with an error in a change of 13% (15% among films), against a bar of 10% and 69% for predicting no change", "least_change_taken_as_resolved": "17%"}}}, "atoms_in_the_cell": {"Ga": 6, "Ge": 10, "O": 58, "Zn": 29}, "density_g_per_cm3": 5.244, "youngs_modulus_gpa": 89.089, "mean_coordination": 4.289, "mean_bond_length_angstrom": 1.929, "formation_energy_ev_per_atom": -1.688, "static_dielectric_constant": 11.689, "refractive_index": 1.971, "bulk_modulus_gpa": 88.138, "shear_modulus_gpa": 33.453, "electronic_dielectric_constant": 3.738, "hse06_gap_between_levels_at_gamma_ev": 2.928, "failures": [], "structure_from_the_learned_potential": {"cubic_cell_side_angstrom": 10.819, "positions_angstrom": {"Ga": [[1.287, 3.346, 8.609], [8.196, 8.582, 3.693], [6.593, 5.835, 4.426], [1.819, 5.059, 0.046], [4.504, 4.713, 6.544], [5.891, 2.312, 4.967]], "Ge": [[6.614, 4.77, 10.703], [3.064, 1.845, 6.216], [10.56, 0.693, 7.267], [1.628, 1.024, 3.549], [9.779, 1.551, 1.915], [4.435, 10.33, 0.52], [1.439, 5.877, 2.743], [7.462, 3.44, 2.711], [5.208, 8.937, 8.697], [0.582, 8.714, 6.791]], "O": [[1.836, 7.641, 6.265], [0.247, 1.717, 8.623], [6.93, 1.934, 6.516], [2.496, 1.818, 2.231], [8.697, 7.014, 8.443], [7.78, 5.109, 3.193], [4.114, 9.001, 1.602], [0.988, 8.957, 0.735], [3.014, 0.221, 10.604], [8.352, 0.567, 1.838], [3.468, 9.252, 8.6], [6.248, 4.775, 5.912], [2.634, 2.177, 7.858], [8.931, 8.683, 10.705], [5.149, 7.27, 8.156], [9.332, 3.253, 2.271], [0.285, 5.99, 1.389], [10.746, 0.87, 3.203], [3.512, 5.878, 5.592], [3.866, 4.738, 8.211], [0.874, 4.38, 7.148], [2.386, 3.32, 10.192], [7.69, 10.118, 4.683], [4.3, 3.016, 5.723], [5.159, 0.815, 4.038], [9.174, 10.604, 7.817], [0.657, 5.276, 4.169], [7.021, 9.011, 2.284], [0.204, 4.544, 9.958], [1.844, 2.008, 4.98], [0.484, 8.507, 8.547], [5.416, 0.771, 1.299], [6.428, 4.045, 9.115], [4.637, 8.547, 5.332], [6.091, 6.616, 0.022], [9.919, 8.348, 5.989], [5.116, 1.458, 9.147], [0.992, 10.454, 6.614], [9.544, 7.592, 3.026], [3.844, 0.333, 6.495], [5.536, 3.441, 3.168], [2.338, 10.257, 3.698], [2.529, 4.791, 1.868], [7.81, 0.956, 9.858], [7.083, 3.298, 0.958], [4.84, 4.441, 0.266], [5.286, 6.346, 3.122], [2.291, 7.334, 3.134], [6.352, 9.742, 7.641], [5.71, 9.534, 10.307], [7.368, 7.428, 5.016], [9.98, 1.774, 5.999], [7.547, 2.182, 3.956], [2.634, 6.574, 10.266], [10.638, 1.753, 0.416], [8.36, 5.369, 10.765], [9.026, 3.562, 8.222], [9.062, 5.19, 5.722]], "Zn": [[9.357, 2.059, 9.525], [9.427, 8.937, 8.787], [3.643, 7.673, 6.872], [1.56, 5.674, 5.924], [7.306, 3.775, 7.371], [6.3, 1.852, 10.677], [4.364, 6.088, 9.58], [10.017, 3.687, 6.42], [3.458, 0.442, 8.583], [8.383, 0.946, 5.403], [9.582, 5.856, 3.988], [4.321, 3.24, 9.338], [6.714, 0.071, 2.981], [3.947, 10.238, 4.797], [3.87, 7.191, 4.183], [1.803, 1.686, 0.364], [6.768, 0.801, 8.125], [2.185, 9.019, 2.164], [4.475, 4.809, 2.132], [6.455, 9.045, 5.845], [10.265, 8.011, 1.274], [9.506, 5.303, 8.934], [1.826, 8.325, 9.928], [4.382, 1.925, 2.559], [8.775, 6.906, 6.519], [5.699, 7.733, 1.676], [7.963, 10.253, 0.312], [7.795, 7.236, 10.191], [9.861, 4.521, 0.846]]}}, "structure_relaxed_by_dft": {"cubic_cell_side_angstrom": 10.791, "positions_angstrom": {"Ga": [[1.282, 3.347, 8.6], [8.201, 8.576, 3.678], [6.575, 5.828, 4.416], [1.82, 5.058, 0.061], [4.487, 4.7, 6.542], [5.88, 2.325, 4.964]], "Ge": [[6.598, 4.754, 10.669], [3.057, 1.831, 6.21], [10.543, 0.707, 7.228], [1.606, 1.009, 3.556], [9.738, 1.547, 1.918], [4.412, 10.298, 0.529], [1.428, 5.846, 2.753], [7.444, 3.44, 2.703], [5.217, 8.894, 8.685], [0.585, 8.705, 6.745]], "O": [[1.842, 7.626, 6.235], [0.252, 1.699, 8.608], [6.914, 1.925, 6.513], [2.469, 1.809, 2.233], [8.68, 7.009, 8.409], [7.758, 5.121, 3.161], [4.1, 8.978, 1.628], [0.984, 8.947, 0.713], [2.982, 0.196, 10.575], [8.294, 0.589, 1.843], [3.466, 9.194, 8.586], [6.232, 4.743, 5.893], [2.626, 2.167, 7.854], [8.91, 8.662, 10.668], [5.168, 7.227, 8.137], [9.318, 3.256, 2.278], [0.296, 5.958, 1.373], [10.698, 0.83, 3.198], [3.509, 5.866, 5.568], [3.815, 4.725, 8.202], [0.872, 4.377, 7.129], [2.391, 3.309, 10.188], [7.673, 10.108, 4.66], [4.276, 3.013, 5.71], [5.138, 0.821, 4.037], [9.137, 10.587, 7.737], [0.64, 5.242, 4.177], [7.028, 9.003, 2.24], [0.212, 4.534, 9.917], [1.833, 2.01, 4.976], [0.484, 8.516, 8.505], [5.39, 0.772, 1.307], [6.395, 4.041, 9.072], [4.638, 8.523, 5.33], [6.084, 6.601, 0.028], [9.904, 8.327, 5.92], [5.101, 1.44, 9.144], [1.006, 10.443, 6.567], [9.54, 7.57, 3.004], [3.852, 0.323, 6.499], [5.528, 3.442, 3.158], [2.317, 10.213, 3.71], [2.529, 4.764, 1.887], [7.798, 0.914, 9.844], [7.08, 3.281, 0.943], [4.826, 4.424, 0.268], [5.272, 6.346, 3.11], [2.262, 7.319, 3.131], [6.362, 9.705, 7.639], [5.702, 9.498, 10.303], [7.356, 7.421, 4.998], [9.976, 1.787, 5.954], [7.544, 2.203, 3.969], [2.637, 6.577, 10.25], [10.597, 1.759, 0.415], [8.347, 5.342, 10.721], [9.013, 3.547, 8.204], [9.004, 5.169, 5.705]], "Zn": [[9.325, 2.037, 9.506], [9.4, 8.95, 8.767], [3.642, 7.65, 6.865], [1.561, 5.667, 5.919], [7.305, 3.781, 7.344], [6.3, 1.827, 10.661], [4.356, 6.064, 9.566], [9.997, 3.687, 6.386], [3.443, 0.426, 8.569], [8.368, 0.957, 5.39], [9.549, 5.834, 3.971], [4.305, 3.218, 9.321], [6.675, 0.077, 2.978], [3.934, 10.205, 4.793], [3.851, 7.193, 4.166], [1.789, 1.677, 0.363], [6.77, 0.796, 8.112], [2.158, 9.002, 2.161], [4.46, 4.811, 2.135], [6.454, 9.036, 5.833], [10.242, 7.979, 1.248], [9.497, 5.301, 8.891], [1.84, 8.329, 9.879], [4.356, 1.931, 2.561], [8.752, 6.898, 6.492], [5.687, 7.716, 1.675], [7.876, 10.18, 0.362], [7.787, 7.208, 10.161], [9.841, 4.485, 0.825]]}}, "run_times": ["r²SCAN response to a field in our DFT code, 4 runs (101 to 103 atoms): 28 to 30 s each on one H100."]}